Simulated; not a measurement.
{"formula": "RbVI3", "space_group": "P6_3cm", "property": "Bader charges", "method": {"name": "r²SCAN+U+rVV10 (U = 1 eV on V), with Bader's analysis of the density", "program": "our DFT code", "known_error": "In our tests on over 100 crystals, our DFT code's and VASP's mean charges of an element differed by 0.01 e in the median, and by about 0.3 e at most, in perchlorates, where our DFT code's match a calculation with all the electrons."}, "notes": ["A Bader charge is not an oxidation state: in a salt it's usually smaller, and in an alloy it also counts how the atoms share the space.", "Our own script averages the atoms' charges, and gives any maximum of the density on a bond between two like atoms of a non-metal or metalloid to those atoms.", "The values leave out spin–orbit coupling.", "The remaining notes are on the crystal's structure and ground state.", "In our tests on five chlorides and bromides, the gap in r²SCAN with a U was up to 1.5 eV too narrow.", "r²SCAN+U+rVV10 can choose the wrong magnetic order, or give one to a crystal that really has none."], "caution": "The crystal's structure or ground state is in some doubt; see the notes after the results.", "values": {"mean_charges_e": {"Rb": 0.86, "V": 1.22, "I": -0.69}, "mean_basin_volumes_Å3": {"Rb": 31.4, "V": 13.1, "I": 47.7}}, "structure": {"cell": {"a": 13.767, "c": 6.86}, "sites": [["Rb", "6c", 0.3374, 0, 0], ["V", "2a", 0, 0, 0.1623], ["V", "4b", "1/3", "2/3", 0.3033], ["I", "6c", 0.166, 0, 0.411], ["I", "12d", 0.1683, 0.4995, 0.5541]], "relaxed_in": "r²SCAN+U+rVV10 (U = 1 eV on V)", "starting_structure": "a measured one from the Crystallography Open Database"}, "ground_state": {"method": "r²SCAN+U+rVV10", "program": "our DFT code", "energy_above_hull_meV_per_atom": 2, "magnetic_order": "antiferromagnetic"}, "notes_on_the_results": {"notes": ["The remaining notes are on the crystal's structure and ground state.", "In its magnetic order, a distortion shifts atoms by up to 0.02 Å, which is averaged out in the structure that is given."]}, "run_times": {"this_property": ["Our DFT code, r²SCAN+U+rVV10 single point with Bader charges (30 atoms, 96 k-points, spin-polarised): 6.7 min on 16 vCPUs (AMD EPYC)."]}}